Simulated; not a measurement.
{"series": "Ions by the loss of X from Sc(OiPr)2X, in the gas", "what_changes": "the ligand X", "about": "These values are gathered from the members' own records, and the series may have further members that aren't given here. A pair of members is compared in the methods that have both. The methods disagree on it if two put it in opposite orders, each by more than any stated margin, and it's otherwise too close to tell if one is within that margin. Signs are counted likewise. A percentage is null where the mean size is within the margin. Agreement between methods doesn't show that they're right.", "quantities": [{"quantity": "the threshold at 0 K of dissociative attachment, with the electron on what is lost, in eV", "methods_and_checks": ["A threshold is the least energy that an electron has to bring for the parts at rest, with no barrier or resonance calculated, and a negative one means that the step gives out energy. Single points in PySCF, in a triple-zeta basis with diffuse functions (quadruple zeta for CCSD(T)), on ωB97X-D3(BJ) structures, with a shared spin–orbit shift and, unless the value is vertical, zero-point energy. A member may never have been made. Each ion has the lowest form that any start reached. Other isomers weren't searched for, and may lie lower. Thresholds of attachment aren't checked against measurements."], "members": [{"member": "e⁻ + ScH(OiPr)2 → Sc(OiPr)2 + H⁻ (X = H)", "ωB97M-V": 2.36, "PBE0-D3(BJ)": 2.32, "r²SCAN-D4": 2.26, "B2GP-PLYP-D3(BJ)": 2.49}, {"member": "e⁻ + Sc(NH2)(OiPr)2 → Sc(OiPr)2 + NH2⁻ (X = NH2, amido)", "ωB97M-V": 3.58, "PBE0-D3(BJ)": 3.55, "r²SCAN-D4": 3.51, "B2GP-PLYP-D3(BJ)": 3.58}, {"member": "e⁻ + Sc(OH)(OiPr)2 → Sc(OiPr)2 + OH⁻ (X = OH, hydroxo)", "ωB97M-V": 3.69, "PBE0-D3(BJ)": 3.63, "r²SCAN-D4": 3.64, "B2GP-PLYP-D3(BJ)": 3.68}], "agreement": {"margin": 0.05, "all methods": {"on_each_member's_sign": {"agree": 3, "disagree": 0}, "on_each_pair's_order": {"agree": 3, "disagree": 0}}, "PBE0-D3(BJ) against ωB97M-V": {"on_each_member's_sign": {"agree": 3, "disagree": 0}, "on_each_pair's_order": {"agree": 3, "disagree": 0}, "mean_difference": -0.0433, "mean_absolute_difference_as_percent_of_the_mean_size": 1.3, "mean_absolute_difference_in_changes_between_members_as_percent_of_their_mean_size": 2.3}, "r²SCAN-D4 against ωB97M-V": {"on_each_member's_sign": {"agree": 3, "disagree": 0}, "on_each_pair's_order": {"agree": 3, "disagree": 0}, "mean_difference": -0.0733, "mean_absolute_difference_as_percent_of_the_mean_size": 2.3, "mean_absolute_difference_in_changes_between_members_as_percent_of_their_mean_size": 3.8}, "B2GP-PLYP-D3(BJ) against ωB97M-V": {"on_each_member's_sign": {"agree": 3, "disagree": 0}, "on_each_pair's_order": {"agree": 3, "disagree": 0}, "mean_difference": 0.04, "mean_absolute_difference_as_percent_of_the_mean_size": 1.5, "mean_absolute_difference_in_changes_between_members_as_percent_of_their_mean_size": 10.5}}}, {"quantity": "the threshold at 0 K of dissociative ionisation, in eV", "methods_and_checks": ["A threshold is the least energy that an electron has to bring for the parts at rest, with no barrier or resonance calculated, and a negative one means that the step gives out energy. Single points in PySCF, in a triple-zeta basis with diffuse functions (quadruple zeta for CCSD(T)), on ωB97X-D3(BJ) structures, with a shared spin–orbit shift and, unless the value is vertical, zero-point energy. A member may never have been made. Each ion has the lowest form that any start reached. Other isomers weren't searched for, and may lie lower. The check that follows covers only the members that are marked as within it. On 16 measured thresholds of dissociative ionisation (of halomethanes, three hydrides and three carbonyls), ωB97M-V is off by a mean of 0.25 eV (2.1%), which passes the limit of 3% that was set beforehand, as do its trends."], "members": [{"member": "e⁻ + ScH(OiPr)2 → Sc(OiPr)2⁺ + H + 2 e⁻ (X = H)", "ωB97M-V": 8.64, "PBE0-D3(BJ)": 8.43, "r²SCAN-D4": 8.38, "B2GP-PLYP-D3(BJ)": 8.52}, {"member": "e⁻ + Sc(NH2)(OiPr)2 → Sc(OiPr)2⁺ + NH2 + 2 e⁻ (X = NH2, amido)", "ωB97M-V": 9.77, "PBE0-D3(BJ)": 9.61, "r²SCAN-D4": 9.48, "B2GP-PLYP-D3(BJ)": 9.75}, {"member": "e⁻ + Sc(OH)(OiPr)2 → Sc(OiPr)2⁺ + OH + 2 e⁻ (X = OH, hydroxo)", "ωB97M-V": 10.92, "PBE0-D3(BJ)": 10.73, "r²SCAN-D4": 10.69, "B2GP-PLYP-D3(BJ)": 10.94}], "agreement": {"margin": 0.05, "all methods": {"on_each_member's_sign": {"agree": 3, "disagree": 0}, "on_each_pair's_order": {"agree": 3, "disagree": 0}}, "PBE0-D3(BJ) against ωB97M-V": {"on_each_member's_sign": {"agree": 3, "disagree": 0}, "on_each_pair's_order": {"agree": 3, "disagree": 0}, "mean_difference": -0.187, "mean_absolute_difference_as_percent_of_the_mean_size": 1.9, "mean_absolute_difference_in_changes_between_members_as_percent_of_their_mean_size": 2.2}, "r²SCAN-D4 against ωB97M-V": {"on_each_member's_sign": {"agree": 3, "disagree": 0}, "on_each_pair's_order": {"agree": 3, "disagree": 0}, "mean_difference": -0.26, "mean_absolute_difference_as_percent_of_the_mean_size": 2.7, "mean_absolute_difference_in_changes_between_members_as_percent_of_their_mean_size": 2.6}, "B2GP-PLYP-D3(BJ) against ωB97M-V": {"on_each_member's_sign": {"agree": 3, "disagree": 0}, "on_each_pair's_order": {"agree": 3, "disagree": 0}, "mean_difference": -0.04, "mean_absolute_difference_as_percent_of_the_mean_size": 0.5, "mean_absolute_difference_in_changes_between_members_as_percent_of_their_mean_size": 6.1}}}, {"quantity": "the threshold at 0 K of dissociative attachment, with the electron on what remains, in eV", "methods_and_checks": ["A threshold is the least energy that an electron has to bring for the parts at rest, with no barrier or resonance calculated, and a negative one means that the step gives out energy. Single points in PySCF, in a triple-zeta basis with diffuse functions (quadruple zeta for CCSD(T)), on ωB97X-D3(BJ) structures, with a shared spin–orbit shift and, unless the value is vertical, zero-point energy. A member may never have been made. Each ion has the lowest form that any start reached. Other isomers weren't searched for, and may lie lower. Thresholds of attachment aren't checked against measurements."], "members": [{"member": "e⁻ + ScH(OiPr)2 → Sc(OiPr)2⁻ + H (X = H)", "ωB97M-V": 2.43, "PBE0-D3(BJ)": 2.33, "r²SCAN-D4": 2.43, "B2GP-PLYP-D3(BJ)": 2.36}, {"member": "e⁻ + Sc(NH2)(OiPr)2 → Sc(OiPr)2⁻ + NH2 (X = NH2, amido)", "ωB97M-V": 3.56, "PBE0-D3(BJ)": 3.51, "r²SCAN-D4": 3.54, "B2GP-PLYP-D3(BJ)": 3.58}, {"member": "e⁻ + Sc(OH)(OiPr)2 → Sc(OiPr)2⁻ + OH (X = OH, hydroxo)", "ωB97M-V": 4.7, "PBE0-D3(BJ)": 4.64, "r²SCAN-D4": 4.74, "B2GP-PLYP-D3(BJ)": 4.78}], "agreement": {"margin": 0.05, "all methods": {"on_each_member's_sign": {"agree": 3, "disagree": 0}, "on_each_pair's_order": {"agree": 3, "disagree": 0}}, "PBE0-D3(BJ) against ωB97M-V": {"on_each_member's_sign": {"agree": 3, "disagree": 0}, "on_each_pair's_order": {"agree": 3, "disagree": 0}, "mean_difference": -0.07, "mean_absolute_difference_as_percent_of_the_mean_size": 2.0, "mean_absolute_difference_in_changes_between_members_as_percent_of_their_mean_size": 2.2}, "r²SCAN-D4 against ωB97M-V": {"on_each_member's_sign": {"agree": 3, "disagree": 0}, "on_each_pair's_order": {"agree": 3, "disagree": 0}, "mean_difference": 0.00667, "mean_absolute_difference_as_percent_of_the_mean_size": 0.6, "mean_absolute_difference_in_changes_between_members_as_percent_of_their_mean_size": 2.6}, "B2GP-PLYP-D3(BJ) against ωB97M-V": {"on_each_member's_sign": {"agree": 3, "disagree": 0}, "on_each_pair's_order": {"agree": 3, "disagree": 0}, "mean_difference": 0.01, "mean_absolute_difference_as_percent_of_the_mean_size": 1.6, "mean_absolute_difference_in_changes_between_members_as_percent_of_their_mean_size": 6.6}}}]}